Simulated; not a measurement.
{"formula": "MgPd3Au2", "space_group": "Cmmm", "property": "optical response and colour of a metal", "method": {"name": "r²SCAN", "program": "dft", "known_error": "In our tests on 21 metals, its reflectance near 633 nm missed the measured one by 4 percentage points in the median, but by 19 to 28 in copper, TiN and AuAl₂, and in an earlier test by 38 in VN."}, "notes": ["The spectrum is that of independent particles, without local fields or spin–orbit coupling. The free electrons' damping isn't calculated, but taken as 0.1 eV. The transitions between bands are smeared by 0.1 eV, and their lifetimes, which would smooth peaks and dips, are left out.", "A reflectance is a flat surface's at normal incidence, and the colour is that of its mirror reflection in daylight. They and ε are means over polarisations. The film is free-standing and has that mean ε, and the sunlight is AM1.5G. The sphere is far smaller than the wavelength, and a value for a range is a mean over photon energy.", "r²SCAN puts the filled d bands of Au too high, so any transitions from them begin too low, in a true metal by some tenths of an eV.", "The lowest plasmon is taken as the first energy at which ε₁ rises through zero with an ε₂ under 2, or under 5 if that zero is sharp."], "caution": "The crystal's structure or ground state is in some doubt; see the notes after the results.", "structure": {"cell": {"a": 4.154, "b": 12.465, "c": 7.401}, "sites": [["Mg", "4i", 0, 0.159, 0], ["Pd", "4k", 0, 0, 0.25], ["Pd", "8n", 0, 0.33, 0.2371], ["Au", "2b", 0.5, 0, 0], ["Au", "2c", 0.5, 0, 0.5], ["Au", "4j", 0, 0.1685, 0.5]], "relaxed_in": "r²SCAN", "starting_structure": "a calculated one from the Alexandria database"}, "values": {"unscreened_plasma_energy_of_free_electrons_eV": 5.46, "least_unscreened_plasma_energy_over_polarisations_eV": 5.21, "polarisation_of_plasmon_and_onset": "along a", "lowest_plasmon_eV": null, "interband_onset_eV": null, "reflectance_percent": {"450 nm": 53, "550 nm": 58, "633 nm": 61, "650 nm": 61}, "permittivity_at_633_nm": {"ε1": -7.2, "ε2": 17}, "interband_ε2": {"0.5 eV": 56, "0.75 eV": 24, "1 eV": 21, "1.25 eV": 19, "1.5 eV": 20, "2 eV": 16, "3 eV": 10, "5 eV": 4.9}, "plasmonic_quality_−ε1/ε2_at_633_nm": 0.41, "colour_CIELAB": {"L*": 81, "a*": 1, "b*": 5, "C*": 5}, "sunlight_absorbed_by_an_opaque_piece_percent": 36, "daylight_through_a_10_nm_film_percent": 29, "width_of_hyperbolic_range_eV": 0.0, "absorption_of_a_small_sphere_in_water_um2_per_um3": {"400 to 700 nm": 21, "700 to 1350 nm": 5.8}, "mean_interband_ε2_from_800_to_2500_nm": 24}, "ground_state": {"method": "r²SCAN", "program": "dft", "energy_above_hull_meV_per_atom": 44, "magnetic_order": "none"}, "notes_on_the_results": {"notes": ["The free electrons' plasma energy is 5.46 eV (5.9 along a, 5.3 along b and 5.2 along c). The plasmon is given for light polarised along a, where the crystal conducts best. That polarisation's ε₁ first rises through zero at 6.81 eV, but with an ε₂ of 3.6 that is too damped to count as a plasmon. With such a loss a zero counts only if its width is under a fifth of its energy, and this one's width is more than that energy. That polarisation has no plasmon up to 24 eV.", "For light polarised along a, the ε₂ of the transitions between bands is already over 1 at 0.3 eV, the lowest energy that is looked at, so no onset is given.", "At 633 nm, depending on the polarisation, it reflects 61% along a, 62% along b and 59% along c, a contrast of 3 points.", "The absorption of a small sphere of it in water has no strong, clear peak between 0.5 and 5 eV, but rises to 83 μm² per μm³ by 5 eV. The sphere's plasmon needs ε₁ near −3.5 and a small ε₂.", "From 6.31 eV to 6.81 eV, ε₁ is negative for one polarisation and positive for another. But to count as hyperbolic it has to be larger in size than ε₂ in both, and no such range is 0.05 eV wide. Within that stretch it comes nearest at 6.52 eV, where ε is −0.13 + 3.8i along a, 0.13 + 3.7i along b and −0.07 + 3.6i along c.", "The remaining notes are on the crystal's structure and ground state.", "The crystal lies 44 meV per atom above another structure of this formula, one built by analogy with a form of Pd₃Au₂Cd, in space group Cmmm too but with its atoms arranged differently."]}, "run_times": {"this_property": ["r²SCAN single point with independent-particle optics (12 atoms, 324 k-points, 193 bands, k·p interpolation between the k-points): 2.5 min on 4 vCPUs (AMD EPYC)."]}}